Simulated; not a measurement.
{"formula": "Ca2MnTaO6", "space_group": "P-1", "property": "magnetic ordering temperature, exchange couplings and magnons", "method": {"name": "r²SCAN+U (U = 1.7 eV on Mn) fit to collinear orders' energies, with a classical Monte Carlo", "program": "The DFT code and UppASD 6.0.2", "known_error": "On oxides and fluorides with a U it was mostly too low, and came within a quarter of the measured ordering temperature for 7 of 9 in our first test but only 1 of 11 in a second, where it gave 0.1 to 2 times the measured one, and it was far too high for a ferromagnetic iodide."}, "notes": ["These values belong to the calculated collinear order, which may well not be the real one, and another order would have others.", "The couplings are from the energies of collinear orders, with the relaxed crystal held. 34 runs were made, in cells of up to 40 atoms. The k-meshes have 18 to 48 points.", "The model leaves out anisotropy, which can hold a collinear order against a small gain.", "The Curie–Weiss temperature is much rougher than an ordering temperature, and can have the wrong sign where couplings compete.", "A coupling's neighbours are the number of such pairs that an atom of its first site has, on average.", "With the same couplings, quantum spins S would have mean-field and Curie–Weiss temperatures (S + 1)/S times as large as these classical ones.", "With a U the couplings and magnons may still be too strong. Classical spins order too low, which can hide that in the temperature.", "The values leave out spin–orbit coupling.", "The remaining notes are on the crystal's structure and ground state.", "In our tests on oxides, the gap in r²SCAN with a U missed measured ones by 0.5 eV on average, and was about as often too wide as too narrow.", "r²SCAN+U can choose the wrong magnetic order, or give one to a crystal that really has none."], "caution": "Some of these results are doubtful; see the notes after them.", "structure": {"cell": {"a": 5.353, "b": 5.389, "c": 5.55, "alpha": 118.53, "beta": 118.52, "gamma": 90.16}, "sites": [["Ca", "2i", 0.2661, 0.7628, 0.5287], ["Mn", "1a", 0, 0, 0], ["Ta", "1e", 0.5, 0.5, 0], ["O", "2i", 0.1503, 0.2376, 0.8934], ["O", "2i", 0.2997, 0.8091, 0.0065], ["O", "2i", 0.3189, 0.3214, 0.5299]], "relaxed_in": "r²SCAN+U (U = 1.7 eV on Mn)", "starting_structure": "a calculated one from the Alexandria database"}, "values": {"neel_temperature_K": null, "mean_field_temperature_K": null, "curie_weiss_temperature_K": -25, "model_keeps_the_order": false, "magnon_bandwidth_meV": null, "mean_spins_with_what_they_induce_μB": {"Mn": 4.0}, "chief_couplings": [{"pair": "Mn–Mn", "distance_Å": 5.35, "neighbours": 2, "spins": "parallel", "J_meV": -0.47}, {"pair": "Mn–Mn", "distance_Å": 5.39, "neighbours": 2, "spins": "opposed", "J_meV": -0.39}, {"pair": "Mn–Mn", "distance_Å": 5.55, "neighbours": 2, "spins": "parallel", "J_meV": -0.47}, {"pair": "Mn–Mn", "distance_Å": 5.58, "neighbours": 2, "spins": "parallel", "J_meV": -0.25}, {"pair": "Mn–Mn", "distance_Å": 5.6, "neighbours": 2, "spins": "opposed", "J_meV": -0.67}, {"pair": "Mn–Mn", "distance_Å": 5.6, "neighbours": 2, "spins": "opposed", "J_meV": -0.58}, {"pair": "Mn–Mn", "distance_Å": 7.59, "neighbours": 2, "spins": "opposed", "J_meV": 0.9}, {"pair": "Mn–Mn", "distance_Å": 7.61, "neighbours": 2, "spins": "opposed", "J_meV": 0.6}, {"pair": "Mn–Mn", "distance_Å": 8.18, "neighbours": 2, "spins": "opposed", "J_meV": -1.88}]}, "ground_state": {"method": "r²SCAN+U", "program": "dft", "energy_above_hull_meV_per_atom": 21, "magnetic_order": "antiferromagnetic"}, "notes_on_the_results": {"notes": ["They are fitted to E = −Σ J e·e over pairs of unit vectors, so a positive J favours parallel spins. There are 12 couplings, out to 9.4 Å, which take in those of longer bonds. Of the couplings, 3 are too small to tell from none, and taken as none. The fit misses the energies by 0.04 meV per spin, where those energies span 7.7 meV per spin. One of the orders lies 3.4 meV per spin below the calculated order.", "All of one atom's couplings add up to: Mn +1.68 meV. In such a sum each counts as positive where it favours this order. In the model, parallel spins lie 4.1 meV per spin above this order, with the structure held.", "Cooled in UppASD, the model ends in a spiral or canted state, 3.4 meV per spin below this order. That gain is 80.4% of the cooled state's energy. In that state the Mn–Mn pairs at 7.59 Å that are opposed in this order have a mean cosine of +1.00, and the Mn–Mn pairs at 7.61 Å that are opposed in this order have a mean cosine of +0.96.", "In a classical Monte Carlo (UppASD) the cooled state orders at 25 K, against 32 K in mean field. Since that state isn't the collinear order that was calculated, neither of its temperatures is given as a value.", "The remaining notes are on the crystal's structure and ground state.", "The crystal lies 21 meV per atom above another structure of this formula, one built by analogy with a form of Ca₂CrTaO₆, in space group P-1 too but with its atoms arranged differently.", "Another structure of this formula, one from the Materials Project in space group P2_1/m, lies 7 meV per atom below the crystal.", "In rougher runs, whose k-points may differ, another magnetic order lies only 0.2 meV per Mn above the one that is given, and has a gap in r²SCAN+U that is about 0.7 eV narrower."]}, "run_times": {"this_property": ["r²SCAN+U single point, 34 runs (spin-polarised): from 8 s (20 atoms, 36 k-points) to 27 s (40 atoms, 3×3×3 k-mesh) on 16 vCPUs, summing to 9.8 min.", "UppASD, classical Heisenberg Monte Carlo temperature scan with the model's ground state (2 spins and 18 couplings per cell, supercells of some thousands of spins): 30 s on 16 vCPUs (AMD EPYC).", "Together these used 2.8 vCPU-hours."]}}